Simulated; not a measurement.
{"formula": "La8Co2Ir", "space_group": "C2/m", "property": "a calculation that gave no result", "of": {"calculation": "a Mössbauer calculation", "settings": {"element": "Ir"}}, "method": {"name": "a Mössbauer calculation, for the crystal as relaxed in r²SCAN", "program": "dft"}, "notes": ["The remaining notes are on the crystal's structure and ground state.", "r²SCAN puts the magnetic metals Cr, Fe and Co too low in energy beside many of their compounds, so one that has been made can seem unstable, most of all where that element is among its competing phases."], "caution": "The crystal's structure or ground state is in some doubt; see the notes after the results.", "structure": {"cell": {"a": 19.387, "b": 3.936, "c": 9.101, "beta": 93.13}, "sites": [["La", "4i", 0.1052, 0, 0.552], ["La", "4i", 0.1523, 0, 0.9549], ["La", "4i", 0.2725, 0, 0.6675], ["La", "4i", 0.488, 0, 0.7861], ["Co", "4i", 0.3368, 0, 0.2806], ["Ir", "2a", 0, 0, 0]], "relaxed_in": "r²SCAN", "starting_structure": "a calculated one from the Alexandria database"}, "ground_state": {"method": "r²SCAN", "program": "dft", "energy_above_hull_meV_per_atom": 82, "magnetic_order": "antiferromagnetic", "kind_of_order_is_decided_in_this_method": false}, "notes_on_the_results": {"notes": ["The electrons settled in another state when they were calculated again.", "The remaining notes are on the crystal's structure and ground state.", "The magnetic order is undecided, since the lowest states are too close to rank with confidence. DFT often gives a metal weak moments that the real one lacks, so this one's may not be real."]}, "run_times": {"this_calculation": ["r²SCAN single point with electric field gradients, 2 runs (22 atoms, 288 k-points, spin-polarised, 800 eV cutoff): 19 to 22 min each on 32 vCPUs (AMD EPYC)."]}}